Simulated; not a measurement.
{"series": "Guests making the same hops into vacancies of amorphous Ta₃₉Al₁₄N₄₇, in which only the guest changes", "guest": "Na", "host": "amorphous Ta₃₉Al₁₄N₄₇", "what": "One Na atom on a site of Ta, hopping into a vacancy of that site's element beside it. A real glass needn't diffuse by vacancies, which can close up, above all when it's warm.", "method": "Plane-wave PAW DFT in our DFT code, in neutral cells at the host's own lattice, with a Gaussian smearing of 0.1 eV and no vibrational terms. r²SCAN relaxed the atoms to about 0.025 eV/Å, and ran climbing-image elastic bands to 0.06, at the one k-point (¼, ¼, ¼) and without the program's default test that a top has only one unstable direction. Its energies are single points with a search for lower electronic states, on a shifted 2×2×2 mesh, with a smooth cutoff centred on 510 eV, and are extrapolated to no smearing. PBEsol and RPBE have the same structures, scaled to the host's volume in that functional, with no relaxation or search of their own, so a very low barrier can come out negative. They start from r²SCAN's state, or for a foreign guest from V to Ni afresh, with a moment on it.", "search": "The learned potential PET-MAD-S 1.6 tried 24 random vacancies, each with up to three of its nearest like atoms. 22 stayed open at both ends of a hop with a barrier, and each took its easiest such hop. r²SCAN ran 12 of them for the host's own atom, and these are among those that it confirmed. So they aren't a fair sample of all its sites, and probably favour that atom over a guest. A guest starts from that atom's band. The potential also relaxed three bowed paths for it, and r²SCAN ran the lowest that went another way, if that was about as low. Other neighbours' hops, and the vacancy's way back round the guest, weren't tried.", "definitions": "The substitution energy is that of exchanging a host atom for the guest, with both elements as reservoirs. It and the binding count from any lower state to which the host relaxed once its atom was put back (host_settled_by_eV). A vacancy's formation energy is against its own element too. The binding is positive where the guest makes the vacancy cheaper to form. The barrier is the path's top over its start. The activation over the host's own atom is the guest's barrier, less that atom's on the same hop and less the binding. An element's reference is its crystal, relaxed in each functional: body-centred cubic Na; body-centred cubic Ta. A rate is (kT/h) exp(−barrier/kT), with that prefactor assumed, for a guest that is already at the start. It ignores the hop back, and so is no rate of diffusion. Neighbours lie within 0.45 Å of the sum of the two covalent radii. Charges and volumes are Bader's, and are null where the program warned of unstable basins at or beside the guest, and for Be, whose charges proved erratic. Moments are Hirshfeld's, and in a host that is otherwise no magnet a small one on the cell alone may be an artefact. atoms_near lists those within 3.6 Å of the guest, by their x, y and z from it in Å. band is at the one k-point, and gives each image's distance of the guest from its start in Å, and its energy in eV. Of the other bands, an unfinished one was usually stopped as too high, so its top is no saddle, and one to no well ends under 0.05 eV below its top. band's_warnings are the program's own codes. estimated_change_at_a_relaxed_volume_eV comes from the pressures and the bulk modulus, and isn't included in any value.", "lab_check": "This sort of host hasn't been checked. In metallic glasses, changes between guests in the main method's mean activation over the host's own atom missed those in measured activation energies of diffusion by 105% of their size.", "known_errors": "Sites differ, and one guest's barriers in one host scatter by a median 60% of their mean. A missed path leaves a barrier too high. Twice as many bowed paths from another seed moved 48 barriers by a mean of 0.000 eV (0.0% of their mean size). Going from the one k-point to the mesh moved 1309 barriers of voids and vacancies by a mean of 0.05 eV (5% of their mean size), and a 3×3×3 mesh then moved 16 voids' barriers by a mean of 0.02 eV (1% of their mean size). VASP's r²SCAN, on the same structures, differed from 23 barriers by a mean of 0.005 eV (0.5% of their mean size). The test of a top's order left 13 voids' barriers unchanged, 12 of them in metallic glasses. Three more, in trial cells of nitrides, gave no comparison, as the repeat found a lower start. No larger cell was tried.", "the_host": {"cells": "3 periodic cells with no surface, chosen from four or five for a low energy and no strong Bragg peak, though so small a cell can be partly ordered or demixed. Learned potentials quenched them from the melt (NEP89, under 1 GPa, at about 500 and 600 K/ps; PET-MAD-S 1.6 at about 200 K/ps), with springs to keep hot anions from pairing. The learned PET-MAD-S 1.6 annealed each briefly and kept whichever of 430 or more local disturbances, swaps of unlike atoms among them, lowered it, and r²SCAN relaxed it to about zero stress. Such a glass can still settle further, and a deposited film can be more porous, less pure or crystalline.", "atoms_in_a_cell": {"Al": 16, "N": 52, "Ta": 44}, "in_r²SCAN_without_spin": {"density_g_cm3": 11.05, "one_cell's_rough_bulk_modulus_GPa": 220, "states_at_the_Fermi_level_per_eV_and_atom": 0.23}}, "over_the_hops": {"on_Ta_sites": {"substitution_energy_eV": {"count": 4, "mean": {"r²SCAN": 1.29, "PBEsol": 1.74, "RPBE": 1.35}, "r²SCAN's_range": [0.03, 2.28], "r²SCAN's_standard_error": 0.5, "methods'_agreement_beyond_0.05_eV": {"on_each_member's_sign": {"agree": 3, "disagree": 0, "too_close_to_tell": 1}, "on_each_pair's_order": {"agree": 6, "disagree": 0}}}, "binding_to_the_vacancy_eV": {"count": 2, "mean": {"r²SCAN": -0.7, "PBEsol": -0.6, "RPBE": -0.57}, "r²SCAN's_range": [-1.44, 0.03], "r²SCAN's_standard_error": 0.73, "methods'_agreement_beyond_0.05_eV": {"on_each_member's_sign": {"agree": 1, "disagree": 0, "too_close_to_tell": 1}, "on_each_pair's_order": {"agree": 1, "disagree": 0}}}, "barrier_eV": {"count": 2, "mean": {"r²SCAN": 0.53, "PBEsol": 0.47, "RPBE": 0.5}, "r²SCAN's_range": [0.53, 0.54], "r²SCAN's_standard_error": 0.01, "methods'_agreement_beyond_0.05_eV": {"on_each_member's_sign": {"agree": 2, "disagree": 0}, "on_each_pair's_order": {"agree": 0, "disagree": 0, "too_close_to_tell": 1}}}, "activation_over_the_host's_own_atom_eV": {"count": 2, "mean": {"r²SCAN": -0.33, "PBEsol": -0.65, "RPBE": -0.48}, "r²SCAN's_range": [-1.59, 0.92], "r²SCAN's_standard_error": 1.26, "methods'_agreement_beyond_0.05_eV": {"on_each_member's_sign": {"agree": 2, "disagree": 0}, "on_each_pair's_order": {"agree": 1, "disagree": 0}}}}}, "hops": [{"hop": 1, "cell": 1, "between_sites_of": "Ta", "no_barrier": "The guest hardly rests at its start, as its path rises by under 0.05 eV, on the band or in the single points.", "no_binding": "The pair falls from its start with hardly any barrier, so that is no resting place.", "substitution_energy_eV": {"r²SCAN": 1.89, "PBEsol": 2.28, "RPBE": 1.94}, "barrier_of_the_host's_own_atom_eV": {"r²SCAN": 1.95, "PBEsol": 1.96, "RPBE": 1.94}, "vacancy's_formation_energy_with_no_guest_eV": {"r²SCAN": 3.14, "PBEsol": 3.39, "RPBE": 2.72}, "in_r²SCAN": {"with_no_vacancy": {"distance_from_the_site_Å": 0.1, "neighbours": {"Al": {"count": 1, "shortest_Å": 3.15, "mean_Å": 3.15}, "N": {"count": 4, "shortest_Å": 2.27, "mean_Å": 2.44}, "Ta": {"count": 11, "shortest_Å": 3.01, "mean_Å": 3.15}}, "charge_e": 0.79, "volume_Å³": 7.1, "moment_μB": 0.0}, "at_the_start": {"neighbours": {"Al": {"count": 1, "shortest_Å": 3.03, "mean_Å": 3.03}, "N": {"count": 4, "shortest_Å": 2.26, "mean_Å": 2.43}, "Ta": {"count": 10, "shortest_Å": 2.97, "mean_Å": 3.25}}, "charge_e": 0.81, "volume_Å³": 7.6, "moment_μB": 0.0, "atoms_near": "N 0.99 -0.50 -1.96; N -2.02 0.15 1.12; N 1.82 -1.41 0.90; N -1.81 -1.21 -1.52; Ta -2.48 -1.60 0.30; Ta -1.63 2.08 1.36; Al 0.82 1.14 -2.68; Ta 2.51 -1.48 -1.02; Ta -0.23 -2.01 -2.39; Ta -1.29 -0.33 2.96; Ta 0.68 3.20 0.12; Ta 3.08 0.29 1.16; Ta 0.90 1.95 2.59; Ta -0.39 -2.82 1.88; N 2.48 2.31 1.03; N -0.83 1.75 -3.03"}}}, {"hop": 2, "cell": 1, "between_sites_of": "Ta", "no_barrier": "From both sites the guest relaxed to within 1 Å of one place, so it makes no hop between them.", "no_binding": "The guest's places with and without the vacancy are 2.6 Å apart, so the difference between two sites would count as binding.", "doubts": ["At the start, the guest lies over 1 Å from its place in the hop of the host's own atom."], "substitution_energy_eV": {"r²SCAN": 0.94, "PBEsol": 1.48, "RPBE": 1.05}, "barrier_of_the_host's_own_atom_eV": {"r²SCAN": 0.77, "PBEsol": 0.67, "RPBE": 0.74}, "vacancy's_formation_energy_with_no_guest_eV": {"r²SCAN": 3.38, "PBEsol": 4.07, "RPBE": 2.87}, "in_r²SCAN": {"with_no_vacancy": {"distance_from_the_site_Å": 0.2, "neighbours": {"Al": {"count": 2, "shortest_Å": 2.86, "mean_Å": 2.87}, "N": {"count": 5, "shortest_Å": 2.18, "mean_Å": 2.36}, "Ta": {"count": 7, "shortest_Å": 2.94, "mean_Å": 3.14}}, "charge_e": 0.82, "volume_Å³": 6.9, "moment_μB": 0.0}, "at_the_start": {"neighbours": {"Al": {"count": 1, "shortest_Å": 2.75, "mean_Å": 2.75}, "N": {"count": 6, "shortest_Å": 2.29, "mean_Å": 2.37}, "Ta": {"count": 6, "shortest_Å": 3.01, "mean_Å": 3.28}}, "charge_e": 0.84, "volume_Å³": 7.2, "moment_μB": 0.0, "atoms_near": "N -1.54 -1.43 -0.91; N 2.12 -0.71 0.58; N 0.65 -0.07 -2.25; N -1.79 1.39 -0.65; N -1.01 0.58 2.11; N 1.30 2.14 0.22; Al -0.23 -1.64 -2.19; Ta 0.44 2.11 2.11; Ta 2.92 1.09 0.26; Ta -2.79 -0.08 -1.51; Ta -2.39 1.73 1.22; Ta 2.05 -0.76 2.63; Al 2.39 -0.45 -2.47; Al -0.40 0.90 -3.38"}}}, {"hop": 3, "cell": 2, "between_sites_of": "Ta", "barrier_eV": {"r²SCAN": 0.54, "PBEsol": 0.55, "RPBE": 0.5}, "end_over_start_eV": {"r²SCAN": -0.4, "PBEsol": -0.4, "RPBE": -0.29}, "substitution_energy_eV": {"r²SCAN": 0.03, "PBEsol": 0.62, "RPBE": 0.08}, "binding_to_the_vacancy_eV": {"r²SCAN": -1.44, "PBEsol": -1.39, "RPBE": -1.31}, "activation_over_the_host's_own_atom_eV": {"r²SCAN": 0.92, "PBEsol": 0.53, "RPBE": 0.67}, "barrier_of_the_host's_own_atom_eV": {"r²SCAN": 1.05, "PBEsol": 1.41, "RPBE": 1.13}, "vacancy's_formation_energy_with_no_guest_eV": {"r²SCAN": 2.57, "PBEsol": 2.83, "RPBE": 1.99}, "log10_of_the_hop's_rate_per_s": {"100 °C": {"r²SCAN": 5.6, "PBEsol": 5.4, "RPBE": 6.2, "spread": 0.8}, "400 °C": {"r²SCAN": 9.1, "PBEsol": 9.0, "RPBE": 9.4, "spread": 0.4}}, "in_r²SCAN": {"with_no_vacancy": {"distance_from_the_site_Å": 0.9, "neighbours": {"Al": {"count": 1, "shortest_Å": 3.12, "mean_Å": 3.12}, "N": {"count": 4, "shortest_Å": 2.25, "mean_Å": 2.39}, "Ta": {"count": 8, "shortest_Å": 2.88, "mean_Å": 3.42}}, "charge_e": null, "moment_μB": 0.0}, "at_the_start": {"neighbours": {"N": {"count": 5, "shortest_Å": 2.15, "mean_Å": 2.45}, "Ta": {"count": 7, "shortest_Å": 3.05, "mean_Å": 3.29}}, "charge_e": 0.84, "volume_Å³": 8.0, "moment_μB": 0.0, "atoms_near": "N 1.08 -1.45 1.17; N -0.72 1.10 1.83; N -2.16 0.65 -0.80; N 0.22 -0.54 -2.59; N 0.14 2.60 -0.92; N 2.31 0.98 -1.40; Ta -1.83 -0.39 -2.40; Ta 0.15 2.77 1.28; Ta 2.19 -1.02 -2.13; Ta 0.86 1.67 -2.64; Al 0.28 -3.08 1.42; Ta 2.74 -1.95 0.55; Ta -1.92 2.63 -1.09"}, "at_the_top": {"neighbours": {"N": {"count": 5, "shortest_Å": 2.06, "mean_Å": 2.39}, "Ta": {"count": 7, "shortest_Å": 2.66, "mean_Å": 3.3}}, "charge_e": 0.84, "volume_Å³": 7.6, "moment_μB": 0.0, "atoms_near": "N -0.09 -2.06 0.04; N -1.93 0.66 0.98; N 0.63 1.82 1.31; N 1.17 0.49 -2.24; Ta -1.08 2.39 0.47; N 2.56 -0.61 0.63; N -1.02 2.14 -1.76; Ta 1.67 -2.51 -0.33; Ta 2.85 0.38 -1.10; Ta 2.54 1.06 2.12; Ta 1.01 -1.56 -2.95"}, "moving_most_across_the_top": "the guest", "at_the_end": {"neighbours": {"Al": {"count": 1, "shortest_Å": 3.13, "mean_Å": 3.13}, "N": {"count": 6, "shortest_Å": 2.21, "mean_Å": 2.39}, "Ta": {"count": 6, "shortest_Å": 3.07, "mean_Å": 3.23}}, "charge_e": 0.84, "volume_Å³": 7.2, "moment_μB": 0.0}, "jump_Å": 2.64, "neighbours_left_behind": 7, "other_atoms_that_moved_over_1_Å": [], "band": [[0.0, 0.0], [0.3, 0.06], [0.6, 0.23], [1.0, 0.42], [1.4, 0.53], [1.5, 0.54], [1.6, 0.52], [2.0, 0.26], [2.2, -0.04], [2.5, -0.36], [2.6, -0.42]], "moved_with_spin": false, "rise_in_the_cell's_pressure_from_start_to_top_GPa": 0.48, "estimated_change_at_a_relaxed_volume_eV": {"barrier": -0.02}}}, {"hop": 4, "cell": 3, "between_sites_of": "Ta", "barrier_eV": {"r²SCAN": 0.53, "PBEsol": 0.39, "RPBE": 0.5}, "end_over_start_eV": {"r²SCAN": 0.17, "PBEsol": 0.24, "RPBE": 0.24}, "substitution_energy_eV": {"r²SCAN": 2.28, "PBEsol": 2.59, "RPBE": 2.34}, "binding_to_the_vacancy_eV": {"r²SCAN": 0.03, "PBEsol": 0.19, "RPBE": 0.18}, "activation_over_the_host's_own_atom_eV": {"r²SCAN": -1.59, "PBEsol": -1.82, "RPBE": -1.64}, "barrier_of_the_host's_own_atom_eV": {"r²SCAN": 2.09, "PBEsol": 2.01, "RPBE": 1.96}, "vacancy's_formation_energy_with_no_guest_eV": {"r²SCAN": 1.34, "PBEsol": 1.52, "RPBE": 1.1}, "log10_of_the_hop's_rate_per_s": {"100 °C": {"r²SCAN": 5.8, "PBEsol": 7.7, "RPBE": 6.1, "spread": 1.9}, "400 °C": {"r²SCAN": 9.2, "PBEsol": 10.2, "RPBE": 9.4, "spread": 1.0}}, "in_r²SCAN": {"with_no_vacancy": {"distance_from_the_site_Å": 0.1, "neighbours": {"Al": {"count": 1, "shortest_Å": 3.31, "mean_Å": 3.31}, "N": {"count": 4, "shortest_Å": 2.16, "mean_Å": 2.21}, "Ta": {"count": 9, "shortest_Å": 2.81, "mean_Å": 3.09}}, "charge_e": 0.8, "volume_Å³": 6.5, "moment_μB": 0.0}, "at_the_start": {"neighbours": {"N": {"count": 4, "shortest_Å": 2.26, "mean_Å": 2.31}, "Ta": {"count": 8, "shortest_Å": 2.88, "mean_Å": 3.14}}, "charge_e": null, "moment_μB": 0.0, "atoms_near": "N 1.16 0.63 -1.84; N -1.51 -1.40 0.97; N -0.31 1.92 1.25; N 0.35 -1.93 -1.37; Ta -2.19 1.73 0.72; Ta -0.55 -2.99 0.12; Ta 0.08 -0.77 -2.97; Ta 2.90 0.82 -0.83; Ta 2.40 -1.97 -0.46; Ta 1.44 1.72 2.22; Ta 2.24 -0.67 2.14; Al -0.83 -1.85 2.73; N -3.19 0.88 -1.08; Ta -1.71 1.59 -2.66"}, "at_the_top": {"neighbours": {"N": {"count": 2, "shortest_Å": 2.11, "mean_Å": 2.13}, "Ta": {"count": 8, "shortest_Å": 2.85, "mean_Å": 3.16}}, "charge_e": null, "moment_μB": 0.0, "atoms_near": "N -0.67 0.70 1.88; N 1.24 -1.00 -1.43; Ta -2.52 0.45 1.25; Ta 2.91 -0.33 -0.37; N 2.51 1.23 1.11; Ta -2.05 0.34 -2.22; Ta 1.13 0.55 2.78; Ta 1.20 0.54 -2.79; Ta -0.20 -1.97 -2.58; N -0.21 -3.14 -0.95; Ta 1.75 -2.85 -0.34; Al -2.09 2.67 -0.31; N -1.86 -2.53 1.49; Al -0.07 2.80 -2.16; N -3.52 -0.33 -0.60"}, "moving_most_across_the_top": "the guest", "at_the_end": {"neighbours": {"Al": {"count": 2, "shortest_Å": 2.84, "mean_Å": 2.88}, "N": {"count": 3, "shortest_Å": 2.17, "mean_Å": 2.35}, "Ta": {"count": 9, "shortest_Å": 2.91, "mean_Å": 3.25}}, "charge_e": 0.79, "volume_Å³": 7.3, "moment_μB": 0.0}, "jump_Å": 2.32, "neighbours_left_behind": 6, "other_atoms_that_moved_over_1_Å": [], "band": [[0.0, 0.0], [0.1, 0.07], [0.1, -0.02], [0.4, 0.1], [0.9, 0.5], [1.3, 0.63], [1.8, 0.5], [2.3, 0.34], [2.4, 0.37], [2.3, 0.51], [2.3, 0.48]], "band's_warnings": ["neb_end_point"], "moved_with_spin": false, "rise_in_the_cell's_pressure_from_start_to_top_GPa": 0.12, "estimated_change_at_a_relaxed_volume_eV": {"barrier": 0.0}}}], "run_times": ["r²SCAN relaxations and elastic bands in our DFT code, for a hop into a vacancy, 4 runs (111 atoms): 35 to 70 s each on one H200.", "searches for lower electronic states, and single points in r²SCAN, PBEsol and RPBE, in our DFT code, 7 runs (111 to 112 atoms): 40 to 117 s each on one H200.", "a search for paths on the learned potential PET-MAD-S 1.6, 4 runs (111 atoms): 53 to 997 s each on 4 vCPUs (AMD EPYC, Intel Xeon).", "r²SCAN relaxations and elastic bands in our DFT code, for a hop into a vacancy, 4 runs (111 atoms): 19 to 64 s each on one H100.", "searches for lower electronic states, and single points in r²SCAN, PBEsol and RPBE, in our DFT code, 8 runs (111 to 112 atoms): 37 to 146 s each on one H100.", "r²SCAN relaxations in our DFT code, of a guest on the host's site, 4 runs (112 atoms): 255 to 444 s each on 8 vCPUs (AMD EPYC 9755).", "r²SCAN relaxation of an element's crystal in our DFT code, 2 runs (1 atoms): 8 to 11 s each on 8 vCPUs (AMD EPYC).", "PBEsol relaxation of an element's crystal in our DFT code, 2 runs (1 atoms): 6 to 8 s each on 8 vCPUs (AMD EPYC).", "RPBE relaxation of an element's crystal in our DFT code, 2 runs (1 atoms): 7 to 9 s each on 8 vCPUs (AMD EPYC)."]}